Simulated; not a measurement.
{"formula": "BaSrInSbO6", "space_group": "F-43m", "property": "infrared spectrum", "method": {"name": "r²SCAN, from the harmonic vibrations at Γ and the Born charges", "program": "dft", "known_error": "In our tests of r²SCAN on 200 measured infrared and Raman lines of 41 crystals, half of the frequencies were within 1.6% and nine in ten within 7%, soft ones worst, but no intensity was compared with a measurement."}, "notes": ["By symmetry, the optical modes are A1 + E, seen in Raman spectra alone; 6T2, seen in both Raman and infrared spectra; and 2T1, seen in neither.", "Only a few kinds of bond are examined in naming a mode's motion, so it may also stretch others.", "The lines are at their harmonic, transverse frequencies, and a negative one is imaginary. Stability away from Γ wasn't calculated. Intensities are areas, averaged over directions and for a mole of the formula as it's written. A relative one has the largest as 100, and is null where symmetry forbids the line. Only the main shares of the kinetic energy are given.", "The values leave out spin–orbit coupling.", "The remaining notes are on the crystal's structure and ground state.", "The gap of an oxide of Zn, Cd, In or tetravalent Sn in r²SCAN is often half the real one."], "caution": "Some of these results are doubtful; see the notes after them.", "values": {"infrared_active_lines": 6, "strongest_line_cm-1": null, "as_calculated_for_the_unstable_structure": {"strongest_line_cm-1": 663, "its_intensity_km_per_mol": 3199, "total_intensity_km_per_mol": 7461, "highest_polar_longitudinal_frequency_cm-1": 753, "lines": [{"frequency_cm-1": -126, "symmetry": "T1", "relative_intensity": null, "raman_active": false, "kinetic_energy": "O 100%"}, {"frequency_cm-1": 72, "symmetry": "T2", "relative_intensity": 26, "raman_active": true, "kinetic_energy": "Sr 78%, O 15%"}, {"frequency_cm-1": 128, "symmetry": "T2", "relative_intensity": 11, "raman_active": true, "kinetic_energy": "Ba 74%"}, {"frequency_cm-1": 215, "symmetry": "T2", "relative_intensity": 55, "raman_active": true, "kinetic_energy": "In 59%, O 36%"}, {"frequency_cm-1": 222, "symmetry": "T1", "relative_intensity": null, "raman_active": false, "kinetic_energy": "O 100%"}, {"frequency_cm-1": 310, "symmetry": "T2", "relative_intensity": 37, "raman_active": true, "kinetic_energy": "Sb 58%, O 32%"}, {"frequency_cm-1": 359, "symmetry": "T2", "relative_intensity": 5, "raman_active": true, "kinetic_energy": "O 98%"}, {"frequency_cm-1": 536, "symmetry": "E", "relative_intensity": null, "raman_active": true, "kinetic_energy": "O 100%", "motion": "stretches Sb–O"}, {"frequency_cm-1": 663, "symmetry": "T2", "relative_intensity": 100, "raman_active": true, "kinetic_energy": "O 93%", "motion": "stretches Sb–O"}, {"frequency_cm-1": 784, "symmetry": "A1", "relative_intensity": null, "raman_active": true, "kinetic_energy": "O 100%", "motion": "stretches Sb–O"}]}}, "structure": {"cell": {"a": 8.221}, "sites": [["Ba", "4a", 0, 0, 0], ["Sr", "4b", 0.5, 0.5, 0.5], ["In", "4c", 0.25, 0.25, 0.25], ["Sb", "4d", 0.75, 0.75, 0.75], ["O", "24g", 0.5095, 0.25, 0.25]], "relaxed_in": "r²SCAN", "starting_structure": "a calculated one from the Materials Project"}, "ground_state": {"method": "r²SCAN", "program": "dft", "energy_above_hull_meV_per_atom": 24, "magnetic_order": "none"}, "notes_on_the_results": {"notes": ["No line or strength counts as a value, since the structure is unstable.", "The Born charges, as means over directions and each element's atoms, are 2.72 for Ba, 2.57 for Sr, 3.67 for In, 4.75 for Sb and −2.28 for O. A line's dipole needn't follow from the mean Born charges, since their principal values run from −3.21 to −1.71 for O. A flat surface's strongest phonon polariton, at which the permittivity is −1, lies at 733 cm⁻¹.", "An imaginary frequency means that in r²SCAN the crystal would distort along that vibration. Moving the atoms along the vibration at 126i cm⁻¹ would lower the space group to I-4, R3 or Cm, or further, depending on how its components are combined."]}, "run_times": {"this_property": ["r²SCAN DFPT Γ-point phonons, permittivity and Born charges with their ground state (10 atoms, 5×5×5 k-mesh, further k-points of its own for the field's response): 21 s on 16 vCPUs (AMD EPYC)."]}}